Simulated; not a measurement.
{"formula": "RuPtIn2", "space_group": "P4/mmm", "property": "magnetic ground state among collinear orders", "method": {"name": "r²SCAN", "program": "dft", "known_error": "On metals with no moment on V to Ni or in an f shell in our tests, it told rightly whether a magnet has a net moment or is an antiferromagnet in 4 of 7, gave moments to 7 of 18 that have no magnetic order, and made weak magnets' moments several times too large. Its competing phases and elements may have used any of our builds. Put on one zero, their energies agreed within 0.13 meV per atom in nine of ten, but about one magnetic run in fifty ended in another state."}, "notes": ["The moments are spins alone, and a site's is that within a sphere whose radius is about 0.4 of its atom's shortest bond.", "The values with spin–orbit coupling rest on a further run, with no atom moved and the spins started along c. All the others leave it out.", "The polarisation is averaged over about 0.1 eV."], "caution": "Some of these results are doubtful; see the notes after them.", "values": {"magnetic_order": "ferromagnetic", "kind_of_order_is_decided_in_this_method": false, "net_moment_μB_per_formula_unit": 0.21, "magnetisation_T": 0.036, "site_moments_μB": {"Ru": 0.24}, "spin_polarisation_at_fermi_level_percent": 8, "with_spin_orbit": {"sizes_of_spin_moments_μB": {"Ru": 0.22}, "net_spin_moment_μB_per_formula_unit": 0.19}, "without_it_on_the_same_k_points": {"sizes_of_spin_moments_μB": {"Ru": 0.23}, "net_spin_moment_μB_per_formula_unit": 0.2}, "list_of_orders": [{"order": "parallel spins", "energy_meV_per_magnetic_atom": 0}, {"order": "spins opposed in all of the Ru–Ru pairs at 4.43 Å", "energy_meV_per_magnetic_atom": 2.3}, {"order": "no moments", "energy_meV_per_magnetic_atom": 8.6}]}, "structure": {"cell": {"a": 4.42, "c": 3.47}, "sites": [["Ru", "1a", 0, 0, 0], ["Pt", "1c", 0.5, 0.5, 0], ["In", "2e", 0, 0.5, 0.5]], "relaxed_in": "r²SCAN", "starting_structure": "a calculated one from the Alexandria database"}, "ground_state": {"method": "r²SCAN", "program": "dft", "energy_above_hull_meV_per_atom": 154}, "notes_on_the_results": {"notes": ["By their coarse meshes of k-points, the list's energies can be several meV off.", "The magnetic order is undecided, since the lowest states are too close to rank with confidence. The values are for one of them. DFT often gives a metal weak moments that the real one lacks, so this one's may not be real.", "This is the lowest state found from seven collinear starts. The list's distances and energies, per Ru, are from rougher runs with fewer k-points, on the structure relaxed from parallel spins. With the two compared states relaxed and with the full k-points, the best other state lies 0.1 meV per Ru higher."]}}